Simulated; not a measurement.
{"series": "Capture at the (+1/0) level of Tc on a cation's site, in several hosts", "what_changes": "the host", "about": "These values are gathered from the members' own records, and the series may have further members that aren't given here. A pair of members is compared in the methods that have both. The methods disagree on it if two put it in opposite orders, each by more than any stated margin, and it's otherwise too close to tell if one is within that margin. Signs are counted likewise. A percentage is null where the mean size is within the margin. Agreement between methods doesn't show that they're right.", "quantities": [{"quantity": "the level above the valence band, in eV", "methods_and_checks": ["DFT, in supercells of 120 to 224 sites, with the screened hybrid HSE06, r²SCAN with 1/ε∞ of exact exchange (DD-r²SCAN), the middle-range hybrid HISS and plain r²SCAN. Each has its own band edges and its own curves, along the line between the two charges' minima. A small v is a vacancy. HSE06's levels passed their lab check, missing 55 measured ones, mostly in Si, Ge and GaN, by 0.13 eV on average (10% of the gap), while HISS's and r²SCAN's failed it. HSE06's differences within a host missed by 0.14 eV, nearly their own mean size, its only three in oxides were about 0.4 eV too shallow, and no gate oxide or silicon nitride was checked."], "members": [{"member": "Tc_Ga in In₀.₅Ga₀.₅As, with In and Ga in alternate (001) planes (the real alloy is mostly random)", "HISS": 0.29, "r²SCAN": 0.19}, {"member": "Tc_Ga in zinc-blende GaAs", "DD-r²SCAN": 0.19, "r²SCAN": 0.04}, {"member": "Tc_In in zinc-blende InP", "DD-r²SCAN": 0.47, "HISS": 0.48}, {"member": "Tc_Cd in zinc-blende CdTe", "note": "Its own record has further notes.", "HSE06": 0.19, "HISS": 0.04}, {"member": "Tc_Ga in zinc-blende GaP", "HISS": 0.35}, {"member": "Tc_Sn in rutile SnO₂", "HSE06": 1.51, "HISS": 1.7, "r²SCAN": 0.97}, {"member": "Tc_Ga in crystalline InGaZnO₄, with Ga and Zn ordered in rows", "note": "It's outside the gap in r²SCAN.", "HSE06": 2.7, "DD-r²SCAN": 3.1, "HISS": 3.02, "r²SCAN": 1.92}, {"member": "Tc_Ga in wurtzite GaN", "HSE06": 2.37, "DD-r²SCAN": 2.63, "HISS": 2.59, "r²SCAN": 1.97}, {"member": "Tc_Ti in tetragonal SrTiO₃", "note": "Its own record has further notes.", "HSE06": 1.64, "HISS": 1.82, "r²SCAN": 1.16}, {"member": "Tc_Ti in rutile TiO₂", "note": "Its own record has further notes.", "DD-r²SCAN": 1.43, "HISS": 1.62, "r²SCAN": 0.97}, {"member": "Tc_Ge in rutile GeO₂", "DD-r²SCAN": 1.58, "HISS": 1.51, "r²SCAN": 0.74}, {"member": "Tc_Ga in β-Ga₂O₃", "note": "It lies on site 2 of Ga's 2 kinds (6 O at a mean 2.00 Å in the crystal).", "HSE06": 3.55, "DD-r²SCAN": 4.28, "HISS": 4.03, "r²SCAN": 2.88}, {"member": "Tc_Zr in monoclinic ZrO₂", "HSE06": 1.94, "DD-r²SCAN": 2.13, "HISS": 2.13, "r²SCAN": 1.48}, {"member": "Tc_Al in wurtzite AlN", "HSE06": 2.84, "DD-r²SCAN": 3.36, "HISS": 3.2, "r²SCAN": 2.41}, {"member": "Tc_Hf in monoclinic HfO₂", "HSE06": 1.94, "HISS": 2.13, "r²SCAN": 1.43}, {"member": "Tc_Si in β-Si₃N₄", "HSE06": 1.67, "DD-r²SCAN": 2.22, "HISS": 1.95, "r²SCAN": 1.3}, {"member": "Tc_Mg in rock-salt MgO", "note": "Its own record has further notes.", "HSE06": 4.1, "DD-r²SCAN": 5.23, "HISS": 4.7, "r²SCAN": 3.42}, {"member": "Tc_Si in α-quartz SiO₂", "note": "Its own record has further notes.", "HSE06": 3.43, "DD-r²SCAN": 4.93, "HISS": 3.87, "r²SCAN": 2.82}, {"member": "Tc_Al in α-Al₂O₃", "HSE06": 3.96, "DD-r²SCAN": 4.99, "HISS": 4.43, "r²SCAN": 3.4}]}, {"quantity": "the mean of the two charges' relaxation energies, in eV", "methods_and_checks": ["DFT, in supercells of 120 to 224 sites, with the screened hybrid HSE06, r²SCAN with 1/ε∞ of exact exchange (DD-r²SCAN), the middle-range hybrid HISS and plain r²SCAN. Each has its own band edges and its own curves, along the line between the two charges' minima. A small v is a vacancy. These missed their lab check: 20 in HSE06, mostly in GaN, were too large by 0.17 eV on average (53% of their mean), as an offset and not a factor, though changes within a host were good to 28%."], "members": [{"member": "Tc_Ga in In₀.₅Ga₀.₅As, with In and Ga in alternate (001) planes (the real alloy is mostly random)", "HISS": 0.09}, {"member": "Tc_Ga in zinc-blende GaAs"}, {"member": "Tc_In in zinc-blende InP", "HISS": 0.11, "r²SCAN": 0.09}, {"member": "Tc_Cd in zinc-blende CdTe", "note": "Its own record has further notes. HSE06's, DD-r²SCAN's, HISS's and r²SCAN's rest on an extended curve."}, {"member": "Tc_Ga in zinc-blende GaP", "HSE06": 0.09, "DD-r²SCAN": 0.09}, {"member": "Tc_Sn in rutile SnO₂", "HSE06": 0.86, "DD-r²SCAN": 0.91, "HISS": 0.98, "r²SCAN": 0.74}, {"member": "Tc_Ga in crystalline InGaZnO₄, with Ga and Zn ordered in rows", "note": "HSE06's and r²SCAN's rest on an extended curve.", "HSE06": 1.32, "DD-r²SCAN": 1.43, "HISS": 1.51}, {"member": "Tc_Ga in wurtzite GaN", "DD-r²SCAN": 0.51, "HISS": 0.57, "r²SCAN": 0.44}, {"member": "Tc_Ti in tetragonal SrTiO₃", "note": "Its own record has further notes.", "HSE06": 0.95, "HISS": 1.07, "r²SCAN": 0.78}, {"member": "Tc_Ti in rutile TiO₂", "note": "Its own record has further notes.", "HSE06": 0.93, "DD-r²SCAN": 0.89, "HISS": 1.04, "r²SCAN": 0.71}, {"member": "Tc_Ge in rutile GeO₂", "HSE06": 0.87, "DD-r²SCAN": 0.92, "HISS": 0.98}, {"member": "Tc_Ga in β-Ga₂O₃", "note": "It lies on site 2 of Ga's 2 kinds (6 O at a mean 2.00 Å in the crystal). r²SCAN's rests on an extended curve.", "DD-r²SCAN": 0.9, "HISS": 0.93}, {"member": "Tc_Zr in monoclinic ZrO₂", "HSE06": 1.43, "HISS": 1.56, "r²SCAN": 1.28}, {"member": "Tc_Al in wurtzite AlN", "HSE06": 0.68, "DD-r²SCAN": 0.71, "HISS": 0.74}, {"member": "Tc_Hf in monoclinic HfO₂", "DD-r²SCAN": 1.49, "HISS": 1.57, "r²SCAN": 1.3}, {"member": "Tc_Si in β-Si₃N₄", "HSE06": 0.59, "DD-r²SCAN": 0.62, "r²SCAN": 0.56}, {"member": "Tc_Mg in rock-salt MgO", "note": "Its own record has further notes.", "DD-r²SCAN": 1.28, "HISS": 1.27, "r²SCAN": 1.16}, {"member": "Tc_Si in α-quartz SiO₂", "note": "Its own record has further notes.", "HISS": 1.25}, {"member": "Tc_Al in α-Al₂O₃", "HSE06": 1.06, "r²SCAN": 1.02}]}, {"quantity": "the classical barrier to capturing an electron, in eV, where the level is in the gap and the curves give one under 2.5", "methods_and_checks": ["DFT, in supercells of 120 to 224 sites, with the screened hybrid HSE06, r²SCAN with 1/ε∞ of exact exchange (DD-r²SCAN), the middle-range hybrid HISS and plain r²SCAN. Each has its own band edges and its own curves, along the line between the two charges' minima. A small v is a vacancy. These missed their lab check: half of 16 in HSE06 were 0.12 to 2.3 eV where the measured activation energy is under 0.09, so a high one doesn't show that the real capture is slow."], "members": [{"member": "Tc_Ga in In₀.₅Ga₀.₅As, with In and Ga in alternate (001) planes (the real alloy is mostly random)", "r²SCAN": 0.01}, {"member": "Tc_Ga in zinc-blende GaAs", "note": "HSE06's is over 2.5."}, {"member": "Tc_In in zinc-blende InP"}, {"member": "Tc_Cd in zinc-blende CdTe", "note": "Its own record has further notes."}, {"member": "Tc_Ga in zinc-blende GaP", "note": "HSE06's is over 2.5."}, {"member": "Tc_Sn in rutile SnO₂", "r²SCAN": 0.0}, {"member": "Tc_Ga in crystalline InGaZnO₄, with Ga and Zn ordered in rows", "DD-r²SCAN": 0.04, "HISS": 0.04}, {"member": "Tc_Ga in wurtzite GaN", "r²SCAN": 0.0}, {"member": "Tc_Ti in tetragonal SrTiO₃", "note": "Its own record has further notes.", "r²SCAN": 0.04}, {"member": "Tc_Ti in rutile TiO₂", "note": "Its own record has further notes. DD-r²SCAN's rests on an extended curve.", "r²SCAN": 0.09}, {"member": "Tc_Ge in rutile GeO₂"}, {"member": "Tc_Ga in β-Ga₂O₃", "note": "It lies on site 2 of Ga's 2 kinds (6 O at a mean 2.00 Å in the crystal). r²SCAN's rests on an extended curve.", "HSE06": 0.01, "DD-r²SCAN": 0.04, "HISS": 0.05}, {"member": "Tc_Zr in monoclinic ZrO₂", "note": "HSE06's, DD-r²SCAN's and HISS's rest on an extended curve."}, {"member": "Tc_Al in wurtzite AlN"}, {"member": "Tc_Hf in monoclinic HfO₂", "note": "HSE06's, DD-r²SCAN's, HISS's and r²SCAN's rest on an extended curve."}, {"member": "Tc_Si in β-Si₃N₄", "note": "HSE06's is over 2.5."}, {"member": "Tc_Mg in rock-salt MgO", "note": "Its own record has further notes. HSE06's, DD-r²SCAN's, HISS's and r²SCAN's rest on an extended curve."}, {"member": "Tc_Si in α-quartz SiO₂", "note": "Its own record has further notes. HSE06's is over 2.5."}, {"member": "Tc_Al in α-Al₂O₃", "note": "HSE06's and r²SCAN's rest on an extended curve."}]}, {"quantity": "the classical barrier to capturing a hole, in eV, where the level is in the gap and the curves give one under 2.5", "methods_and_checks": ["DFT, in supercells of 120 to 224 sites, with the screened hybrid HSE06, r²SCAN with 1/ε∞ of exact exchange (DD-r²SCAN), the middle-range hybrid HISS and plain r²SCAN. Each has its own band edges and its own curves, along the line between the two charges' minima. A small v is a vacancy. These missed their lab check: half of 16 in HSE06 were 0.12 to 2.3 eV where the measured activation energy is under 0.09, so a high one doesn't show that the real capture is slow."], "members": [{"member": "Tc_Ga in In₀.₅Ga₀.₅As, with In and Ga in alternate (001) planes (the real alloy is mostly random)"}, {"member": "Tc_Ga in zinc-blende GaAs", "HSE06": 0.01, "r²SCAN": 0.0}, {"member": "Tc_In in zinc-blende InP", "note": "HSE06's rests on an extended curve."}, {"member": "Tc_Cd in zinc-blende CdTe", "note": "Its own record has further notes. HSE06's, DD-r²SCAN's, HISS's and r²SCAN's rest on an extended curve.", "HSE06": 0.0, "DD-r²SCAN": 0.0, "HISS": 0.04, "r²SCAN": 0.0}, {"member": "Tc_Ga in zinc-blende GaP", "r²SCAN": 0.0}, {"member": "Tc_Sn in rutile SnO₂", "note": "DD-r²SCAN's and HISS's rest on an extended curve.", "r²SCAN": 0.02}, {"member": "Tc_Ga in crystalline InGaZnO₄, with Ga and Zn ordered in rows"}, {"member": "Tc_Ga in wurtzite GaN", "note": "HSE06's, DD-r²SCAN's, HISS's and r²SCAN's rest on an extended curve."}, {"member": "Tc_Ti in tetragonal SrTiO₃", "note": "Its own record has further notes. HSE06's, DD-r²SCAN's, HISS's and r²SCAN's rest on an extended curve.", "r²SCAN": 0.04}, {"member": "Tc_Ti in rutile TiO₂", "note": "Its own record has further notes. HSE06's, DD-r²SCAN's, HISS's and r²SCAN's rest on an extended curve.", "r²SCAN": 0.04}, {"member": "Tc_Ge in rutile GeO₂", "note": "HISS's rests on an extended curve.", "r²SCAN": 0.0}, {"member": "Tc_Ga in β-Ga₂O₃", "note": "It lies on site 2 of Ga's 2 kinds (6 O at a mean 2.00 Å in the crystal)."}, {"member": "Tc_Zr in monoclinic ZrO₂", "note": "HSE06's, DD-r²SCAN's, HISS's and r²SCAN's rest on an extended curve.", "r²SCAN": 0.03}, {"member": "Tc_Al in wurtzite AlN", "note": "HSE06's, DD-r²SCAN's, HISS's and r²SCAN's rest on an extended curve."}, {"member": "Tc_Hf in monoclinic HfO₂", "note": "HSE06's, DD-r²SCAN's, HISS's and r²SCAN's rest on an extended curve.", "r²SCAN": 0.02}, {"member": "Tc_Si in β-Si₃N₄"}, {"member": "Tc_Mg in rock-salt MgO", "note": "Its own record has further notes. HSE06's, HISS's and r²SCAN's rest on an extended curve."}, {"member": "Tc_Si in α-quartz SiO₂", "note": "Its own record has further notes."}, {"member": "Tc_Al in α-Al₂O₃"}]}]}